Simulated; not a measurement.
{"formula": "CuPtO2", "space_group": "Pmna", "property": "relaxed structure and formation energy", "method": {"name": "r²SCAN", "program": "dft", "known_error": "On oxides and halides in our tests, it missed measured formation enthalpies by 0.07 eV per atom and volumes by 1% on average. Its competing phases and elements may have used any of our builds. Put on one zero, their energies agreed within 0.13 meV per atom in nine of ten, but about one magnetic run in fifty ended in another state."}, "notes": ["A learned potential took the relaxation's first steps, and DFT finished it. No distortion of lower symmetry was looked for, except any that an order of spins or orbitals brings, so the crystal may be unstable against one.", "The values with spin–orbit coupling rest on a further run, with no atom moved and the spins started along c. All the others leave it out.", "The hull is built from a list of measured and predicted phases of these elements, in the same method. Most of those were relaxed by a learned potential and then loosely by DFT, which in a few left the potential's cell as it was.", "In our tests the cohesive energies of 22 transition metals missed by 0.4 eV per atom on average, and a compound carries its elements' errors in proportion.", "The formation energy is relative to fcc Cu, fcc Pt and O₂ molecules.", "The relaxed crystal is itself among the listed phases, one from the Materials Project.", "r²SCAN binds monovalent Cu in oxides too weakly against divalent Cu and the metal, by about 0.1 eV for each Cu atom in our test against measurement. So it makes Cu₂O unstable against CuO and Cu, though the real one is stable.", "Its gap is called direct or indirect in the zone of the magnetic cell, which is twice as large as the crystal's primitive cell and folds its bands.", "With spin–orbit coupling a gap in r²SCAN is usually too narrow, so it needn't be nearer the real one than the gap without.", "r²SCAN can choose the wrong magnetic order, or give one to a crystal that really has none."], "caution": "Some of these results are doubtful; see the notes after them.", "structure": {"cell": {"a": 5.236, "b": 4.231, "c": 4.254}, "sites": [["Cu", "2a", 0, 0, 0], ["Pt", "2c", 0.5, 0.5, 0], ["O", "4g", 0.25, 0.2363, 0.25]], "relaxed_in": "r²SCAN", "before_relaxation": {"source": "a calculated one from the Materials Project", "space_group": "Pmna", "cell": {"a": 5.242, "b": 4.243, "c": 4.253}, "sites": [["Cu", "2a", 0, 0, 0], ["Pt", "2c", 0.5, 0.5, 0], ["O", "4g", 0.25, 0.2355, 0.25]]}}, "values": {"formation_energy_eV_per_atom": -0.671, "energy_above_hull_meV_per_atom": 0, "cohesive_energy_eV_per_atom": 4.49, "band_gap_eV": 0.75, "gap_is_direct": false, "least_direct_gap_eV": 0.99, "density_g_per_cm3": 10.24, "volume_Å3_per_atom": 11.78, "magnetic_order": "antiferromagnetic", "kind_of_order_is_decided_in_this_method": true, "net_moment_μB_per_formula_unit": 0.0, "formation_energy_with_spin_orbit_eV_per_atom": -0.665, "band_gap_with_spin_orbit_eV": 0.64, "dimensions_of_bonding": 3, "is_polar": false, "nearest_neighbours_Å": {"Cu–O": 1.96, "Pt–O": 2.02}, "neighbours": {"Cu": "4 O at 1.96 Å [CuO₄ square, angles 84 to 96°]", "Pt": "4 O at 2.02 Å [PtO₄ square, angles 81 to 99°]", "O": "2 Cu at 1.96 Å and 2 Pt at 2.02 Å"}, "shortest_distances_of_other_pairs_Å": {"Cu–Pt": 3.0, "Cu–Cu": 3.37, "Pt–Pt": 3.37}, "lowest_mixture_of_other_formulas": [{"formula": "CuO", "space_group": "C2/c", "share_of_atoms": 0.484, "formation_energy_eV_per_atom": -0.771, "structure_is_from": "the Materials Project"}, {"formula": "Pt3O4", "space_group": "Pm-3n", "share_of_atoms": 0.452, "formation_energy_eV_per_atom": -0.575, "structure_is_from": "the Materials Project"}, {"formula": "Pt7Cu", "space_group": "Fm-3m", "share_of_atoms": 0.065, "formation_energy_eV_per_atom": -0.082, "structure_is_from": "the Materials Project"}], "energy_above_that_mixture_meV_per_atom": -33}, "notes_on_the_results": {"notes": ["Through its 4 O, Cu shares edges with 2 Pt, and corners with 4 Cu (Cu–O–Cu 119°) and 4 Pt. Through its 4 O, Pt shares edges with 2 Cu, and corners with 4 Cu and 4 Pt (Pt–O–Pt 113°).", "Another structure of this formula, one from the Materials Project in space group Pmmm, lies 63 meV per atom above the crystal.", "Without a U, the gap in r²SCAN of a compound with moments on an open d shell can be several times too narrow."]}, "run_times": {"relaxation_and_ground_state": ["The learned potential PET-MAD, first guess at the structure, which DFT may not use (8 atoms): 14 s on 4 vCPUs (AMD EPYC).", "r²SCAN single point, 14 runs: from 4 s (8 atoms, 200 k-points, light settings) to 21 s (16 atoms, 100 k-points, spin-polarised, light settings) on 4 vCPUs (AMD EPYC), summing to 2.3 min.", "r²SCAN single point, 5 runs (spin-polarised): from 10 s (16 atoms, 5×5×5 k-mesh, light settings) to 28 s (16 atoms, 448 k-points) on 16 vCPUs (AMD EPYC), summing to 75 s.", "r²SCAN relaxation, 2 runs (spin-polarised, 5 steps): 11 s (8 atoms, 392 k-points) and 25 s (16 atoms, 108 k-points) on 16 vCPUs (AMD EPYC).", "r²SCAN single point with band energies, 3 runs (16 atoms, 448 k-points, spin-polarised): from 30 s (bands at 35 k-points) to 40 s (bands at 138 k-points) on 16 vCPUs (AMD EPYC), summing to 1.7 min.", "r²SCAN single point with band energies (16 atoms, 72 k-points, bands at 15 k-points, spin-polarised): 19 s on 4 vCPUs (AMD EPYC).", "r²SCAN+SOC single point with band energies, 2 runs (16 atoms, 72 k-points): 98 s (bands at 15 k-points) and 7.0 min (with a search for the band edges over many further k-points) on 16 vCPUs (AMD EPYC).", "Together these used 3.5 vCPU-hours."]}}